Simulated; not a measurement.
{"series": "the Ga vacancy in a stack of Si₃N₄ on the polar faces of Al₀.₂₅Ga₀.₇₅N, by its depth at interface 1, the metal face, (0001), of Al₀.₂₅Ga₀.₇₅N under Si₃N₄", "what_changes": "its depth, and with it the local bonds and strain, and the potential of any built-in field, which in a glass is an accident of this small cell", "about": "These values are gathered from the members' own records, and the series may have further members that aren't given here. A pair of members is compared in the methods that have both. The methods disagree on it if two put it in opposite orders, each by more than any stated margin, and it's otherwise too close to tell if one is within that margin. Signs are counted likewise. A percentage is null where the mean size is within the margin. Agreement between methods doesn't show that they're right.", "quantities": [{"quantity": "the level +4/+3, in eV over the valence edge of Al₀.₂₅Ga₀.₇₅N", "methods_and_checks": ["Plane-wave PAW DFT, with waves that fade out about a cutoff of 510 eV and end at 561, the one k-point (¼, ¼, ¼) and 0.01 eV of Gaussian smearing. The meta-GGA r²SCAN and the screened hybrid HSE06 each relaxed all the atoms, at a fixed lattice. Each cell is a periodic stack of 200 to 350 atoms or so, and a charge's images are corrected for in a model of layered dielectrics. Each charge has the lowest form that a search found near that site with the charge kept at the defect. Where a level lies outside the stack's gap, one of its charges is only metastable, and may lie several eV over a form that gives its carrier to the bands. A layer's band edges are calculated apart, in the same functional on a k-mesh, and lined up by the potential at its inner atoms. They are the bulk material's, and lack a thin layer's confinement, though a monolayer's are those of the lone sheet. A crystal's have r²SCAN's shift from spin–orbit coupling, which nothing else has, and a glass's lie in the tails of its bands. Against 10 measured levels of dangling bonds at Si and SiC under SiO₂, HSE06 was 0.58 eV off on average (28% of the gap). That failed our check, as it did no better between like cases than predicting no change. On Si its +1/0 levels were on average 0.31 eV too low (28%), and its 0/−1 levels 0.13 eV too high (12%). On SiC those of a C adatom over a second-layer C, which may not be the measured centre, were 2.01 eV too high (62%). On the hollow site, which was tried afterwards, its +1/0 level was 0.43 eV too low (13%), and its 0/−1 level 0.92 eV too high (28%). Against 46 measured levels of main-group defects in bulk crystals, placed in the middle of such stacks' channels, HSE06 gave a value for 43, and was 0.13 eV off on average (7% of the gap). That missed our marks, but beat predicting no change between like cases. Against 24 measured levels of transition metals placed likewise, HSE06 was 0.18 eV off on average (13% of the gap). That passed our check. Against 9 measured levels in insulators, which are less surely assigned, HSE06 gave a value for 7, and was 0.54 eV off on average (8% of the insulator's calculated gap), mostly too low. That missed our marks, but beat predicting no change between like cases. Against 36 measured valence offsets at insulators, HSE06 was 0.73 eV off on average (36% of their size), mostly too low. That missed our marks, but beat predicting no change between like cases. HSE06's isotropic hyperfine couplings were a median of 22% from 9 measured ones. That missed our marks, but beat predicting no change between like cases."], "members": [{"member": "5.8 Å into the Al₀.₂₅Ga₀.₇₅N from interface 1, the metal face, (0001), of Al₀.₂₅Ga₀.₇₅N under Si₃N₄ (at Ga89, which was bonded to four N)", "note": "In HSE06's charge +4, +3, +2 and +1 a neighbouring N has moved into the vacant site and left its own, which makes another defect. So a level between such a charge and another joins two different defects. ", "HSE06": 0.01, "HISS": 0.44, "TASK": -0.07}, {"member": "3.2 Å into the Al₀.₂₅Ga₀.₇₅N from interface 1, the metal face, (0001), of Al₀.₂₅Ga₀.₇₅N under Si₃N₄ (at Ga120, which was bonded to four N)", "note": "In HSE06's charge +4, +3 and +2 a neighbouring N has moved into the vacant site and left its own, which makes another defect. So a level between such a charge and another joins two different defects. In HSE06 these atoms have left their sites in the clean stack, by up to 2.9 Å: in charge +2, N104. The energies and levels of such a charge include that rearrangement. In charge +1 the atoms ended in different forms in HSE06 and r²SCAN, so part of their difference is one of structure. ", "HSE06": 0.16, "HISS": 0.61, "TASK": -0.23}, {"member": "0.7 Å into the Al₀.₂₅Ga₀.₇₅N from interface 1, the metal face, (0001), of Al₀.₂₅Ga₀.₇₅N under Si₃N₄ (at Ga149, which was bonded to four N)", "note": "In HSE06 these atoms have left their sites in the clean stack, by up to 2.8 Å: in charge +4, +3, +2 and +1, N133. The energies and levels of such a charge include that rearrangement. In charge +2 the atoms ended in different forms in HSE06 and r²SCAN, so part of their difference is one of structure. A cell of twice the area moves HSE06's energy of charge +4 by +0.19 eV and +3 by +0.16 eV, so the values aren't converged to better than that.", "HSE06": 0.08, "HISS": 0.54, "TASK": -0.4}], "agreement": {"margin": 0.05, "HISS against HSE06": {"on_each_member's_sign": {"agree": 2, "disagree": 0, "too_close_to_tell": 1}, "on_each_pair's_order": {"agree": 3, "disagree": 0}, "mean_difference": 0.447, "mean_absolute_difference_as_percent_of_the_mean_size": 536.0, "mean_absolute_difference_in_changes_between_members_as_percent_of_their_mean_size": 20.0}, "TASK against HSE06": {"on_each_member's_sign": {"agree": 0, "disagree": 2, "too_close_to_tell": 1}, "on_each_pair's_order": {"agree": 1, "disagree": 2}, "mean_difference": -0.317, "mean_absolute_difference_as_percent_of_the_mean_size": 380.0, "mean_absolute_difference_in_changes_between_members_as_percent_of_their_mean_size": 266.7}}}, {"quantity": "the level +3/+2, in eV over the valence edge of Al₀.₂₅Ga₀.₇₅N", "methods_and_checks": ["Plane-wave PAW DFT, with waves that fade out about a cutoff of 510 eV and end at 561, the one k-point (¼, ¼, ¼) and 0.01 eV of Gaussian smearing. The meta-GGA r²SCAN and the screened hybrid HSE06 each relaxed all the atoms, at a fixed lattice. Each cell is a periodic stack of 200 to 350 atoms or so, and a charge's images are corrected for in a model of layered dielectrics. Each charge has the lowest form that a search found near that site with the charge kept at the defect. Where a level lies outside the stack's gap, one of its charges is only metastable, and may lie several eV over a form that gives its carrier to the bands. A layer's band edges are calculated apart, in the same functional on a k-mesh, and lined up by the potential at its inner atoms. They are the bulk material's, and lack a thin layer's confinement, though a monolayer's are those of the lone sheet. A crystal's have r²SCAN's shift from spin–orbit coupling, which nothing else has, and a glass's lie in the tails of its bands. Against 10 measured levels of dangling bonds at Si and SiC under SiO₂, HSE06 was 0.58 eV off on average (28% of the gap). That failed our check, as it did no better between like cases than predicting no change. On Si its +1/0 levels were on average 0.31 eV too low (28%), and its 0/−1 levels 0.13 eV too high (12%). On SiC those of a C adatom over a second-layer C, which may not be the measured centre, were 2.01 eV too high (62%). On the hollow site, which was tried afterwards, its +1/0 level was 0.43 eV too low (13%), and its 0/−1 level 0.92 eV too high (28%). Against 46 measured levels of main-group defects in bulk crystals, placed in the middle of such stacks' channels, HSE06 gave a value for 43, and was 0.13 eV off on average (7% of the gap). That missed our marks, but beat predicting no change between like cases. Against 24 measured levels of transition metals placed likewise, HSE06 was 0.18 eV off on average (13% of the gap). That passed our check. Against 9 measured levels in insulators, which are less surely assigned, HSE06 gave a value for 7, and was 0.54 eV off on average (8% of the insulator's calculated gap), mostly too low. That missed our marks, but beat predicting no change between like cases. Against 36 measured valence offsets at insulators, HSE06 was 0.73 eV off on average (36% of their size), mostly too low. That missed our marks, but beat predicting no change between like cases. HSE06's isotropic hyperfine couplings were a median of 22% from 9 measured ones. That missed our marks, but beat predicting no change between like cases."], "members": [{"member": "5.8 Å into the Al₀.₂₅Ga₀.₇₅N from interface 1, the metal face, (0001), of Al₀.₂₅Ga₀.₇₅N under Si₃N₄ (at Ga89, which was bonded to four N)", "note": "In HSE06 these two charges are never the lowest together. In HSE06's charge +4, +3, +2 and +1 a neighbouring N has moved into the vacant site and left its own, which makes another defect. So a level between such a charge and another joins two different defects. ", "HSE06": 1.12, "HISS": 1.45, "TASK": 0.54, "r²SCAN": 0.52}, {"member": "3.2 Å into the Al₀.₂₅Ga₀.₇₅N from interface 1, the metal face, (0001), of Al₀.₂₅Ga₀.₇₅N under Si₃N₄ (at Ga120, which was bonded to four N)", "note": "In HSE06 these two charges are never the lowest together. In HSE06's charge +4, +3 and +2 a neighbouring N has moved into the vacant site and left its own, which makes another defect. So a level between such a charge and another joins two different defects. In HSE06 these atoms have left their sites in the clean stack, by up to 2.9 Å: in charge +2, N104. The energies and levels of such a charge include that rearrangement. In charge +1 the atoms ended in different forms in HSE06 and r²SCAN, so part of their difference is one of structure. ", "HSE06": 1.14, "HISS": 1.6, "TASK": 0.63, "r²SCAN": 0.51}, {"member": "0.7 Å into the Al₀.₂₅Ga₀.₇₅N from interface 1, the metal face, (0001), of Al₀.₂₅Ga₀.₇₅N under Si₃N₄ (at Ga149, which was bonded to four N)", "note": "In HSE06 these two charges are never the lowest together. In HSE06 these atoms have left their sites in the clean stack, by up to 2.8 Å: in charge +4, +3, +2 and +1, N133. The energies and levels of such a charge include that rearrangement. In charge +2 the atoms ended in different forms in HSE06 and r²SCAN, so part of their difference is one of structure. A cell of twice the area moves HSE06's energy of charge +4 by +0.19 eV and +3 by +0.16 eV, so the values aren't converged to better than that.", "HSE06": 1.1, "HISS": 1.5, "TASK": 0.57}], "agreement": {"margin": 0.05, "HISS against HSE06": {"on_each_member's_sign": {"agree": 3, "disagree": 0}, "on_each_pair's_order": {"agree": 0, "disagree": 0, "too_close_to_tell": 3}, "mean_difference": 0.397, "mean_absolute_difference_as_percent_of_the_mean_size": 35.4, "mean_absolute_difference_in_changes_between_members_as_percent_of_their_mean_size": null}, "TASK against HSE06": {"on_each_member's_sign": {"agree": 3, "disagree": 0}, "on_each_pair's_order": {"agree": 0, "disagree": 0, "too_close_to_tell": 3}, "mean_difference": -0.54, "mean_absolute_difference_as_percent_of_the_mean_size": 48.2, "mean_absolute_difference_in_changes_between_members_as_percent_of_their_mean_size": null}, "r²SCAN against HSE06": {"on_each_member's_sign": {"agree": 2, "disagree": 0}, "on_each_pair's_order": {"agree": 0, "disagree": 0, "too_close_to_tell": 1}, "mean_difference": -0.615, "mean_absolute_difference_as_percent_of_the_mean_size": 54.4, "mean_absolute_difference_in_changes_between_members_as_percent_of_their_mean_size": null}}}, {"quantity": "the level +3/0, in eV over the valence edge of Al₀.₂₅Ga₀.₇₅N", "methods_and_checks": ["Plane-wave PAW DFT, with waves that fade out about a cutoff of 510 eV and end at 561, the one k-point (¼, ¼, ¼) and 0.01 eV of Gaussian smearing. The meta-GGA r²SCAN and the screened hybrid HSE06 each relaxed all the atoms, at a fixed lattice. Each cell is a periodic stack of 200 to 350 atoms or so, and a charge's images are corrected for in a model of layered dielectrics. Each charge has the lowest form that a search found near that site with the charge kept at the defect. Where a level lies outside the stack's gap, one of its charges is only metastable, and may lie several eV over a form that gives its carrier to the bands. A layer's band edges are calculated apart, in the same functional on a k-mesh, and lined up by the potential at its inner atoms. They are the bulk material's, and lack a thin layer's confinement, though a monolayer's are those of the lone sheet. A crystal's have r²SCAN's shift from spin–orbit coupling, which nothing else has, and a glass's lie in the tails of its bands. Against 10 measured levels of dangling bonds at Si and SiC under SiO₂, HSE06 was 0.58 eV off on average (28% of the gap). That failed our check, as it did no better between like cases than predicting no change. On Si its +1/0 levels were on average 0.31 eV too low (28%), and its 0/−1 levels 0.13 eV too high (12%). On SiC those of a C adatom over a second-layer C, which may not be the measured centre, were 2.01 eV too high (62%). On the hollow site, which was tried afterwards, its +1/0 level was 0.43 eV too low (13%), and its 0/−1 level 0.92 eV too high (28%). Against 46 measured levels of main-group defects in bulk crystals, placed in the middle of such stacks' channels, HSE06 gave a value for 43, and was 0.13 eV off on average (7% of the gap). That missed our marks, but beat predicting no change between like cases. Against 24 measured levels of transition metals placed likewise, HSE06 was 0.18 eV off on average (13% of the gap). That passed our check. Against 9 measured levels in insulators, which are less surely assigned, HSE06 gave a value for 7, and was 0.54 eV off on average (8% of the insulator's calculated gap), mostly too low. That missed our marks, but beat predicting no change between like cases. Against 36 measured valence offsets at insulators, HSE06 was 0.73 eV off on average (36% of their size), mostly too low. That missed our marks, but beat predicting no change between like cases. HSE06's isotropic hyperfine couplings were a median of 22% from 9 measured ones. That missed our marks, but beat predicting no change between like cases."], "members": [{"member": "5.8 Å into the Al₀.₂₅Ga₀.₇₅N from interface 1, the metal face, (0001), of Al₀.₂₅Ga₀.₇₅N under Si₃N₄ (at Ga89, which was bonded to four N)", "note": "In HSE06's charge +4, +3, +2 and +1 a neighbouring N has moved into the vacant site and left its own, which makes another defect. So a level between such a charge and another joins two different defects. ", "HSE06": 1.04, "HISS": 1.26, "TASK": 0.3, "r²SCAN": 0.3}, {"member": "3.2 Å into the Al₀.₂₅Ga₀.₇₅N from interface 1, the metal face, (0001), of Al₀.₂₅Ga₀.₇₅N under Si₃N₄ (at Ga120, which was bonded to four N)", "note": "In HSE06's charge +4, +3 and +2 a neighbouring N has moved into the vacant site and left its own, which makes another defect. So a level between such a charge and another joins two different defects. In HSE06 these atoms have left their sites in the clean stack, by up to 2.9 Å: in charge +2, N104. The energies and levels of such a charge include that rearrangement. In charge +1 the atoms ended in different forms in HSE06 and r²SCAN, so part of their difference is one of structure. ", "HSE06": 0.99, "HISS": 1.21, "TASK": 0.24, "r²SCAN": 0.25}], "agreement": {"margin": 0.05, "HISS against HSE06": {"on_each_member's_sign": {"agree": 2, "disagree": 0}, "on_each_pair's_order": {"agree": 0, "disagree": 0, "too_close_to_tell": 1}, "mean_difference": 0.22, "mean_absolute_difference_as_percent_of_the_mean_size": 21.7, "mean_absolute_difference_in_changes_between_members_as_percent_of_their_mean_size": 0.0}, "TASK against HSE06": {"on_each_member's_sign": {"agree": 2, "disagree": 0}, "on_each_pair's_order": {"agree": 0, "disagree": 0, "too_close_to_tell": 1}, "mean_difference": -0.745, "mean_absolute_difference_as_percent_of_the_mean_size": 73.4, "mean_absolute_difference_in_changes_between_members_as_percent_of_their_mean_size": 20.0}, "r²SCAN against HSE06": {"on_each_member's_sign": {"agree": 2, "disagree": 0}, "on_each_pair's_order": {"agree": 0, "disagree": 0, "too_close_to_tell": 1}, "mean_difference": -0.74, "mean_absolute_difference_as_percent_of_the_mean_size": 72.9, "mean_absolute_difference_in_changes_between_members_as_percent_of_their_mean_size": 0.0}}}, {"quantity": "the level +2/+1, in eV over the valence edge of Al₀.₂₅Ga₀.₇₅N", "methods_and_checks": ["Plane-wave PAW DFT, with waves that fade out about a cutoff of 510 eV and end at 561, the one k-point (¼, ¼, ¼) and 0.01 eV of Gaussian smearing. The meta-GGA r²SCAN and the screened hybrid HSE06 each relaxed all the atoms, at a fixed lattice. Each cell is a periodic stack of 200 to 350 atoms or so, and a charge's images are corrected for in a model of layered dielectrics. Each charge has the lowest form that a search found near that site with the charge kept at the defect. Where a level lies outside the stack's gap, one of its charges is only metastable, and may lie several eV over a form that gives its carrier to the bands. A layer's band edges are calculated apart, in the same functional on a k-mesh, and lined up by the potential at its inner atoms. They are the bulk material's, and lack a thin layer's confinement, though a monolayer's are those of the lone sheet. A crystal's have r²SCAN's shift from spin–orbit coupling, which nothing else has, and a glass's lie in the tails of its bands. Against 10 measured levels of dangling bonds at Si and SiC under SiO₂, HSE06 was 0.58 eV off on average (28% of the gap). That failed our check, as it did no better between like cases than predicting no change. On Si its +1/0 levels were on average 0.31 eV too low (28%), and its 0/−1 levels 0.13 eV too high (12%). On SiC those of a C adatom over a second-layer C, which may not be the measured centre, were 2.01 eV too high (62%). On the hollow site, which was tried afterwards, its +1/0 level was 0.43 eV too low (13%), and its 0/−1 level 0.92 eV too high (28%). Against 46 measured levels of main-group defects in bulk crystals, placed in the middle of such stacks' channels, HSE06 gave a value for 43, and was 0.13 eV off on average (7% of the gap). That missed our marks, but beat predicting no change between like cases. Against 24 measured levels of transition metals placed likewise, HSE06 was 0.18 eV off on average (13% of the gap). That passed our check. Against 9 measured levels in insulators, which are less surely assigned, HSE06 gave a value for 7, and was 0.54 eV off on average (8% of the insulator's calculated gap), mostly too low. That missed our marks, but beat predicting no change between like cases. Against 36 measured valence offsets at insulators, HSE06 was 0.73 eV off on average (36% of their size), mostly too low. That missed our marks, but beat predicting no change between like cases. HSE06's isotropic hyperfine couplings were a median of 22% from 9 measured ones. That missed our marks, but beat predicting no change between like cases."], "members": [{"member": "5.8 Å into the Al₀.₂₅Ga₀.₇₅N from interface 1, the metal face, (0001), of Al₀.₂₅Ga₀.₇₅N under Si₃N₄ (at Ga89, which was bonded to four N)", "note": "In HSE06 these two charges are never the lowest together. In HSE06's charge +4, +3, +2 and +1 a neighbouring N has moved into the vacant site and left its own, which makes another defect. So a level between such a charge and another joins two different defects. ", "HSE06": 1.01, "HISS": 1.59, "TASK": 0.54, "r²SCAN": 0.37}, {"member": "3.2 Å into the Al₀.₂₅Ga₀.₇₅N from interface 1, the metal face, (0001), of Al₀.₂₅Ga₀.₇₅N under Si₃N₄ (at Ga120, which was bonded to four N)", "note": "In HSE06 these two charges are never the lowest together. In HSE06's charge +4, +3 and +2 a neighbouring N has moved into the vacant site and left its own, which makes another defect. So a level between such a charge and another joins two different defects. In HSE06 these atoms have left their sites in the clean stack, by up to 2.9 Å: in charge +2, N104. The energies and levels of such a charge include that rearrangement. In charge +1 the atoms ended in different forms in HSE06 and r²SCAN, so part of their difference is one of structure. ", "HSE06": 0.89, "HISS": 0.56, "TASK": -0.21, "r²SCAN": 0.41}, {"member": "0.7 Å into the Al₀.₂₅Ga₀.₇₅N from interface 1, the metal face, (0001), of Al₀.₂₅Ga₀.₇₅N under Si₃N₄ (at Ga149, which was bonded to four N)", "note": "In HSE06 these two charges are never the lowest together. In HSE06 these atoms have left their sites in the clean stack, by up to 2.8 Å: in charge +4, +3, +2 and +1, N133. The energies and levels of such a charge include that rearrangement. In charge +2 the atoms ended in different forms in HSE06 and r²SCAN, so part of their difference is one of structure. A cell of twice the area moves HSE06's energy of charge +4 by +0.19 eV and +3 by +0.16 eV, so the values aren't converged to better than that.", "HSE06": 0.73, "HISS": 1.23, "TASK": 0.13, "r²SCAN": -0.02}], "agreement": {"margin": 0.05, "HISS against HSE06": {"on_each_member's_sign": {"agree": 3, "disagree": 0}, "on_each_pair's_order": {"agree": 2, "disagree": 1}, "mean_difference": 0.25, "mean_absolute_difference_as_percent_of_the_mean_size": 53.6, "mean_absolute_difference_in_changes_between_members_as_percent_of_their_mean_size": 325.0}, "TASK against HSE06": {"on_each_member's_sign": {"agree": 2, "disagree": 1}, "on_each_pair's_order": {"agree": 2, "disagree": 1}, "mean_difference": -0.723, "mean_absolute_difference_as_percent_of_the_mean_size": 82.5, "mean_absolute_difference_in_changes_between_members_as_percent_of_their_mean_size": 225.0}, "r²SCAN against HSE06": {"on_each_member's_sign": {"agree": 2, "disagree": 0, "too_close_to_tell": 1}, "on_each_pair's_order": {"agree": 2, "disagree": 0, "too_close_to_tell": 1}, "mean_difference": -0.623, "mean_absolute_difference_as_percent_of_the_mean_size": 71.1, "mean_absolute_difference_in_changes_between_members_as_percent_of_their_mean_size": 96.4}}}, {"quantity": "the level +1/0, in eV over the valence edge of Al₀.₂₅Ga₀.₇₅N", "methods_and_checks": ["Plane-wave PAW DFT, with waves that fade out about a cutoff of 510 eV and end at 561, the one k-point (¼, ¼, ¼) and 0.01 eV of Gaussian smearing. The meta-GGA r²SCAN and the screened hybrid HSE06 each relaxed all the atoms, at a fixed lattice. Each cell is a periodic stack of 200 to 350 atoms or so, and a charge's images are corrected for in a model of layered dielectrics. Each charge has the lowest form that a search found near that site with the charge kept at the defect. Where a level lies outside the stack's gap, one of its charges is only metastable, and may lie several eV over a form that gives its carrier to the bands. A layer's band edges are calculated apart, in the same functional on a k-mesh, and lined up by the potential at its inner atoms. They are the bulk material's, and lack a thin layer's confinement, though a monolayer's are those of the lone sheet. A crystal's have r²SCAN's shift from spin–orbit coupling, which nothing else has, and a glass's lie in the tails of its bands. Against 10 measured levels of dangling bonds at Si and SiC under SiO₂, HSE06 was 0.58 eV off on average (28% of the gap). That failed our check, as it did no better between like cases than predicting no change. On Si its +1/0 levels were on average 0.31 eV too low (28%), and its 0/−1 levels 0.13 eV too high (12%). On SiC those of a C adatom over a second-layer C, which may not be the measured centre, were 2.01 eV too high (62%). On the hollow site, which was tried afterwards, its +1/0 level was 0.43 eV too low (13%), and its 0/−1 level 0.92 eV too high (28%). Against 46 measured levels of main-group defects in bulk crystals, placed in the middle of such stacks' channels, HSE06 gave a value for 43, and was 0.13 eV off on average (7% of the gap). That missed our marks, but beat predicting no change between like cases. Against 24 measured levels of transition metals placed likewise, HSE06 was 0.18 eV off on average (13% of the gap). That passed our check. Against 9 measured levels in insulators, which are less surely assigned, HSE06 gave a value for 7, and was 0.54 eV off on average (8% of the insulator's calculated gap), mostly too low. That missed our marks, but beat predicting no change between like cases. Against 36 measured valence offsets at insulators, HSE06 was 0.73 eV off on average (36% of their size), mostly too low. That missed our marks, but beat predicting no change between like cases. HSE06's isotropic hyperfine couplings were a median of 22% from 9 measured ones. That missed our marks, but beat predicting no change between like cases."], "members": [{"member": "5.8 Å into the Al₀.₂₅Ga₀.₇₅N from interface 1, the metal face, (0001), of Al₀.₂₅Ga₀.₇₅N under Si₃N₄ (at Ga89, which was bonded to four N)", "note": "In HSE06 these two charges are never the lowest together. In HSE06's charge +4, +3, +2 and +1 a neighbouring N has moved into the vacant site and left its own, which makes another defect. So a level between such a charge and another joins two different defects. ", "HSE06": 1.0, "HISS": 0.74, "TASK": -0.19, "r²SCAN": 0.01}, {"member": "3.2 Å into the Al₀.₂₅Ga₀.₇₅N from interface 1, the metal face, (0001), of Al₀.₂₅Ga₀.₇₅N under Si₃N₄ (at Ga120, which was bonded to four N)", "note": "In HSE06 these two charges are never the lowest together. In HSE06's charge +4, +3 and +2 a neighbouring N has moved into the vacant site and left its own, which makes another defect. So a level between such a charge and another joins two different defects. In HSE06 these atoms have left their sites in the clean stack, by up to 2.9 Å: in charge +2, N104. The energies and levels of such a charge include that rearrangement. In charge +1 the atoms ended in different forms in HSE06 and r²SCAN, so part of their difference is one of structure. ", "HSE06": 0.92, "HISS": 1.48, "TASK": 0.29, "r²SCAN": -0.17}, {"member": "0.7 Å into the Al₀.₂₅Ga₀.₇₅N from interface 1, the metal face, (0001), of Al₀.₂₅Ga₀.₇₅N under Si₃N₄ (at Ga149, which was bonded to four N)", "note": "In HSE06 these two charges are never the lowest together. In HSE06 these atoms have left their sites in the clean stack, by up to 2.8 Å: in charge +4, +3, +2 and +1, N133. The energies and levels of such a charge include that rearrangement. In charge +2 the atoms ended in different forms in HSE06 and r²SCAN, so part of their difference is one of structure. A cell of twice the area moves HSE06's energy of charge +4 by +0.19 eV and +3 by +0.16 eV, so the values aren't converged to better than that.", "HSE06": 2.72, "HISS": 2.65, "TASK": 1.52, "r²SCAN": 1.63}], "agreement": {"margin": 0.05, "HISS against HSE06": {"on_each_member's_sign": {"agree": 3, "disagree": 0}, "on_each_pair's_order": {"agree": 2, "disagree": 1}, "mean_difference": 0.0767, "mean_absolute_difference_as_percent_of_the_mean_size": 19.2, "mean_absolute_difference_in_changes_between_members_as_percent_of_their_mean_size": 45.6}, "TASK against HSE06": {"on_each_member's_sign": {"agree": 2, "disagree": 1}, "on_each_pair's_order": {"agree": 2, "disagree": 1}, "mean_difference": -1.01, "mean_absolute_difference_as_percent_of_the_mean_size": 65.1, "mean_absolute_difference_in_changes_between_members_as_percent_of_their_mean_size": 31.7}, "r²SCAN against HSE06": {"on_each_member's_sign": {"agree": 1, "disagree": 1, "too_close_to_tell": 1}, "on_each_pair's_order": {"agree": 3, "disagree": 0}, "mean_difference": -1.06, "mean_absolute_difference_as_percent_of_the_mean_size": 68.3, "mean_absolute_difference_in_changes_between_members_as_percent_of_their_mean_size": 5.6}}}, {"quantity": "the level 0/−1, in eV over the valence edge of Al₀.₂₅Ga₀.₇₅N", "methods_and_checks": ["Plane-wave PAW DFT, with waves that fade out about a cutoff of 510 eV and end at 561, the one k-point (¼, ¼, ¼) and 0.01 eV of Gaussian smearing. The meta-GGA r²SCAN and the screened hybrid HSE06 each relaxed all the atoms, at a fixed lattice. Each cell is a periodic stack of 200 to 350 atoms or so, and a charge's images are corrected for in a model of layered dielectrics. Each charge has the lowest form that a search found near that site with the charge kept at the defect. Where a level lies outside the stack's gap, one of its charges is only metastable, and may lie several eV over a form that gives its carrier to the bands. A layer's band edges are calculated apart, in the same functional on a k-mesh, and lined up by the potential at its inner atoms. They are the bulk material's, and lack a thin layer's confinement, though a monolayer's are those of the lone sheet. A crystal's have r²SCAN's shift from spin–orbit coupling, which nothing else has, and a glass's lie in the tails of its bands. Against 10 measured levels of dangling bonds at Si and SiC under SiO₂, HSE06 was 0.58 eV off on average (28% of the gap). That failed our check, as it did no better between like cases than predicting no change. On Si its +1/0 levels were on average 0.31 eV too low (28%), and its 0/−1 levels 0.13 eV too high (12%). On SiC those of a C adatom over a second-layer C, which may not be the measured centre, were 2.01 eV too high (62%). On the hollow site, which was tried afterwards, its +1/0 level was 0.43 eV too low (13%), and its 0/−1 level 0.92 eV too high (28%). Against 46 measured levels of main-group defects in bulk crystals, placed in the middle of such stacks' channels, HSE06 gave a value for 43, and was 0.13 eV off on average (7% of the gap). That missed our marks, but beat predicting no change between like cases. Against 24 measured levels of transition metals placed likewise, HSE06 was 0.18 eV off on average (13% of the gap). That passed our check. Against 9 measured levels in insulators, which are less surely assigned, HSE06 gave a value for 7, and was 0.54 eV off on average (8% of the insulator's calculated gap), mostly too low. That missed our marks, but beat predicting no change between like cases. Against 36 measured valence offsets at insulators, HSE06 was 0.73 eV off on average (36% of their size), mostly too low. That missed our marks, but beat predicting no change between like cases. HSE06's isotropic hyperfine couplings were a median of 22% from 9 measured ones. That missed our marks, but beat predicting no change between like cases."], "members": [{"member": "5.8 Å into the Al₀.₂₅Ga₀.₇₅N from interface 1, the metal face, (0001), of Al₀.₂₅Ga₀.₇₅N under Si₃N₄ (at Ga89, which was bonded to four N)", "note": "In HSE06's charge +4, +3, +2 and +1 a neighbouring N has moved into the vacant site and left its own, which makes another defect. So a level between such a charge and another joins two different defects. ", "HSE06": 1.5, "HISS": 1.95, "TASK": 0.98, "r²SCAN": 1.05}, {"member": "3.2 Å into the Al₀.₂₅Ga₀.₇₅N from interface 1, the metal face, (0001), of Al₀.₂₅Ga₀.₇₅N under Si₃N₄ (at Ga120, which was bonded to four N)", "note": "In HSE06's charge +4, +3 and +2 a neighbouring N has moved into the vacant site and left its own, which makes another defect. So a level between such a charge and another joins two different defects. In HSE06 these atoms have left their sites in the clean stack, by up to 2.9 Å: in charge +2, N104. The energies and levels of such a charge include that rearrangement. In charge +1 the atoms ended in different forms in HSE06 and r²SCAN, so part of their difference is one of structure. ", "HSE06": 1.61, "HISS": 2.07, "TASK": 1.09, "r²SCAN": 1.12}, {"member": "0.7 Å into the Al₀.₂₅Ga₀.₇₅N from interface 1, the metal face, (0001), of Al₀.₂₅Ga₀.₇₅N under Si₃N₄ (at Ga149, which was bonded to four N)", "note": "In HSE06 these two charges are never the lowest together. In HSE06 these atoms have left their sites in the clean stack, by up to 2.8 Å: in charge +4, +3, +2 and +1, N133. The energies and levels of such a charge include that rearrangement. In charge +2 the atoms ended in different forms in HSE06 and r²SCAN, so part of their difference is one of structure. A cell of twice the area moves HSE06's energy of charge +4 by +0.19 eV and +3 by +0.16 eV, so the values aren't converged to better than that.", "HSE06": 1.68, "HISS": 2.18, "TASK": 1.13, "r²SCAN": 1.2}], "agreement": {"margin": 0.05, "HISS against HSE06": {"on_each_member's_sign": {"agree": 3, "disagree": 0}, "on_each_pair's_order": {"agree": 3, "disagree": 0}, "mean_difference": 0.47, "mean_absolute_difference_as_percent_of_the_mean_size": 29.4, "mean_absolute_difference_in_changes_between_members_as_percent_of_their_mean_size": 27.8}, "TASK against HSE06": {"on_each_member's_sign": {"agree": 3, "disagree": 0}, "on_each_pair's_order": {"agree": 2, "disagree": 0, "too_close_to_tell": 1}, "mean_difference": -0.53, "mean_absolute_difference_as_percent_of_the_mean_size": 33.2, "mean_absolute_difference_in_changes_between_members_as_percent_of_their_mean_size": 16.7}, "r²SCAN against HSE06": {"on_each_member's_sign": {"agree": 3, "disagree": 0}, "on_each_pair's_order": {"agree": 3, "disagree": 0}, "mean_difference": -0.473, "mean_absolute_difference_as_percent_of_the_mean_size": 29.6, "mean_absolute_difference_in_changes_between_members_as_percent_of_their_mean_size": 22.2}}}, {"quantity": "the level −1/−2, in eV over the valence edge of Al₀.₂₅Ga₀.₇₅N", "methods_and_checks": ["Plane-wave PAW DFT, with waves that fade out about a cutoff of 510 eV and end at 561, the one k-point (¼, ¼, ¼) and 0.01 eV of Gaussian smearing. The meta-GGA r²SCAN and the screened hybrid HSE06 each relaxed all the atoms, at a fixed lattice. Each cell is a periodic stack of 200 to 350 atoms or so, and a charge's images are corrected for in a model of layered dielectrics. Each charge has the lowest form that a search found near that site with the charge kept at the defect. Where a level lies outside the stack's gap, one of its charges is only metastable, and may lie several eV over a form that gives its carrier to the bands. A layer's band edges are calculated apart, in the same functional on a k-mesh, and lined up by the potential at its inner atoms. They are the bulk material's, and lack a thin layer's confinement, though a monolayer's are those of the lone sheet. A crystal's have r²SCAN's shift from spin–orbit coupling, which nothing else has, and a glass's lie in the tails of its bands. Against 10 measured levels of dangling bonds at Si and SiC under SiO₂, HSE06 was 0.58 eV off on average (28% of the gap). That failed our check, as it did no better between like cases than predicting no change. On Si its +1/0 levels were on average 0.31 eV too low (28%), and its 0/−1 levels 0.13 eV too high (12%). On SiC those of a C adatom over a second-layer C, which may not be the measured centre, were 2.01 eV too high (62%). On the hollow site, which was tried afterwards, its +1/0 level was 0.43 eV too low (13%), and its 0/−1 level 0.92 eV too high (28%). Against 46 measured levels of main-group defects in bulk crystals, placed in the middle of such stacks' channels, HSE06 gave a value for 43, and was 0.13 eV off on average (7% of the gap). That missed our marks, but beat predicting no change between like cases. Against 24 measured levels of transition metals placed likewise, HSE06 was 0.18 eV off on average (13% of the gap). That passed our check. Against 9 measured levels in insulators, which are less surely assigned, HSE06 gave a value for 7, and was 0.54 eV off on average (8% of the insulator's calculated gap), mostly too low. That missed our marks, but beat predicting no change between like cases. Against 36 measured valence offsets at insulators, HSE06 was 0.73 eV off on average (36% of their size), mostly too low. That missed our marks, but beat predicting no change between like cases. HSE06's isotropic hyperfine couplings were a median of 22% from 9 measured ones. That missed our marks, but beat predicting no change between like cases."], "members": [{"member": "5.8 Å into the Al₀.₂₅Ga₀.₇₅N from interface 1, the metal face, (0001), of Al₀.₂₅Ga₀.₇₅N under Si₃N₄ (at Ga89, which was bonded to four N)", "note": "In HSE06's charge +4, +3, +2 and +1 a neighbouring N has moved into the vacant site and left its own, which makes another defect. So a level between such a charge and another joins two different defects. ", "HSE06": 2.04, "HISS": 2.54, "TASK": 1.55, "r²SCAN": 1.54}, {"member": "3.2 Å into the Al₀.₂₅Ga₀.₇₅N from interface 1, the metal face, (0001), of Al₀.₂₅Ga₀.₇₅N under Si₃N₄ (at Ga120, which was bonded to four N)", "note": "In HSE06's charge +4, +3 and +2 a neighbouring N has moved into the vacant site and left its own, which makes another defect. So a level between such a charge and another joins two different defects. In HSE06 these atoms have left their sites in the clean stack, by up to 2.9 Å: in charge +2, N104. The energies and levels of such a charge include that rearrangement. In charge +1 the atoms ended in different forms in HSE06 and r²SCAN, so part of their difference is one of structure. ", "HSE06": 1.92, "HISS": 2.43, "TASK": 1.41, "r²SCAN": 1.44}, {"member": "0.7 Å into the Al₀.₂₅Ga₀.₇₅N from interface 1, the metal face, (0001), of Al₀.₂₅Ga₀.₇₅N under Si₃N₄ (at Ga149, which was bonded to four N)", "note": "In HSE06 these atoms have left their sites in the clean stack, by up to 2.8 Å: in charge +4, +3, +2 and +1, N133. The energies and levels of such a charge include that rearrangement. In charge +2 the atoms ended in different forms in HSE06 and r²SCAN, so part of their difference is one of structure. A cell of twice the area moves HSE06's energy of charge +4 by +0.19 eV and +3 by +0.16 eV, so the values aren't converged to better than that.", "HSE06": 2.28, "HISS": 2.82, "TASK": 1.8, "r²SCAN": 1.77}], "agreement": {"margin": 0.05, "HISS against HSE06": {"on_each_member's_sign": {"agree": 3, "disagree": 0}, "on_each_pair's_order": {"agree": 3, "disagree": 0}, "mean_difference": 0.517, "mean_absolute_difference_as_percent_of_the_mean_size": 24.8, "mean_absolute_difference_in_changes_between_members_as_percent_of_their_mean_size": 11.1}, "TASK against HSE06": {"on_each_member's_sign": {"agree": 3, "disagree": 0}, "on_each_pair's_order": {"agree": 3, "disagree": 0}, "mean_difference": -0.493, "mean_absolute_difference_as_percent_of_the_mean_size": 23.7, "mean_absolute_difference_in_changes_between_members_as_percent_of_their_mean_size": 8.3}, "r²SCAN against HSE06": {"on_each_member's_sign": {"agree": 3, "disagree": 0}, "on_each_pair's_order": {"agree": 3, "disagree": 0}, "mean_difference": -0.497, "mean_absolute_difference_as_percent_of_the_mean_size": 23.9, "mean_absolute_difference_in_changes_between_members_as_percent_of_their_mean_size": 8.3}}}, {"quantity": "the level −2/−3, in eV over the valence edge of Al₀.₂₅Ga₀.₇₅N", "methods_and_checks": ["Plane-wave PAW DFT, with waves that fade out about a cutoff of 510 eV and end at 561, the one k-point (¼, ¼, ¼) and 0.01 eV of Gaussian smearing. The meta-GGA r²SCAN and the screened hybrid HSE06 each relaxed all the atoms, at a fixed lattice. Each cell is a periodic stack of 200 to 350 atoms or so, and a charge's images are corrected for in a model of layered dielectrics. Each charge has the lowest form that a search found near that site with the charge kept at the defect. Where a level lies outside the stack's gap, one of its charges is only metastable, and may lie several eV over a form that gives its carrier to the bands. A layer's band edges are calculated apart, in the same functional on a k-mesh, and lined up by the potential at its inner atoms. They are the bulk material's, and lack a thin layer's confinement, though a monolayer's are those of the lone sheet. A crystal's have r²SCAN's shift from spin–orbit coupling, which nothing else has, and a glass's lie in the tails of its bands. Against 10 measured levels of dangling bonds at Si and SiC under SiO₂, HSE06 was 0.58 eV off on average (28% of the gap). That failed our check, as it did no better between like cases than predicting no change. On Si its +1/0 levels were on average 0.31 eV too low (28%), and its 0/−1 levels 0.13 eV too high (12%). On SiC those of a C adatom over a second-layer C, which may not be the measured centre, were 2.01 eV too high (62%). On the hollow site, which was tried afterwards, its +1/0 level was 0.43 eV too low (13%), and its 0/−1 level 0.92 eV too high (28%). Against 46 measured levels of main-group defects in bulk crystals, placed in the middle of such stacks' channels, HSE06 gave a value for 43, and was 0.13 eV off on average (7% of the gap). That missed our marks, but beat predicting no change between like cases. Against 24 measured levels of transition metals placed likewise, HSE06 was 0.18 eV off on average (13% of the gap). That passed our check. Against 9 measured levels in insulators, which are less surely assigned, HSE06 gave a value for 7, and was 0.54 eV off on average (8% of the insulator's calculated gap), mostly too low. That missed our marks, but beat predicting no change between like cases. Against 36 measured valence offsets at insulators, HSE06 was 0.73 eV off on average (36% of their size), mostly too low. That missed our marks, but beat predicting no change between like cases. HSE06's isotropic hyperfine couplings were a median of 22% from 9 measured ones. That missed our marks, but beat predicting no change between like cases."], "members": [{"member": "5.8 Å into the Al₀.₂₅Ga₀.₇₅N from interface 1, the metal face, (0001), of Al₀.₂₅Ga₀.₇₅N under Si₃N₄ (at Ga89, which was bonded to four N)", "note": "In HSE06's charge +4, +3, +2 and +1 a neighbouring N has moved into the vacant site and left its own, which makes another defect. So a level between such a charge and another joins two different defects. ", "HSE06": 2.42, "HISS": 2.93, "TASK": 1.95, "r²SCAN": 1.93}, {"member": "3.2 Å into the Al₀.₂₅Ga₀.₇₅N from interface 1, the metal face, (0001), of Al₀.₂₅Ga₀.₇₅N under Si₃N₄ (at Ga120, which was bonded to four N)", "note": "In HSE06's charge +4, +3 and +2 a neighbouring N has moved into the vacant site and left its own, which makes another defect. So a level between such a charge and another joins two different defects. In HSE06 these atoms have left their sites in the clean stack, by up to 2.9 Å: in charge +2, N104. The energies and levels of such a charge include that rearrangement. In charge +1 the atoms ended in different forms in HSE06 and r²SCAN, so part of their difference is one of structure. ", "HSE06": 2.37, "HISS": 2.87, "TASK": 1.89, "r²SCAN": 1.9}, {"member": "0.7 Å into the Al₀.₂₅Ga₀.₇₅N from interface 1, the metal face, (0001), of Al₀.₂₅Ga₀.₇₅N under Si₃N₄ (at Ga149, which was bonded to four N)", "note": "In HSE06 these atoms have left their sites in the clean stack, by up to 2.8 Å: in charge +4, +3, +2 and +1, N133. The energies and levels of such a charge include that rearrangement. In charge +2 the atoms ended in different forms in HSE06 and r²SCAN, so part of their difference is one of structure. A cell of twice the area moves HSE06's energy of charge +4 by +0.19 eV and +3 by +0.16 eV, so the values aren't converged to better than that.", "HSE06": 2.83, "HISS": 3.36, "TASK": 2.35, "r²SCAN": 2.32}], "agreement": {"margin": 0.05, "HISS against HSE06": {"on_each_member's_sign": {"agree": 3, "disagree": 0}, "on_each_pair's_order": {"agree": 2, "disagree": 0, "too_close_to_tell": 1}, "mean_difference": 0.513, "mean_absolute_difference_as_percent_of_the_mean_size": 20.2, "mean_absolute_difference_in_changes_between_members_as_percent_of_their_mean_size": 6.5}, "TASK against HSE06": {"on_each_member's_sign": {"agree": 3, "disagree": 0}, "on_each_pair's_order": {"agree": 2, "disagree": 0, "too_close_to_tell": 1}, "mean_difference": -0.477, "mean_absolute_difference_as_percent_of_the_mean_size": 18.8, "mean_absolute_difference_in_changes_between_members_as_percent_of_their_mean_size": 2.2}, "r²SCAN against HSE06": {"on_each_member's_sign": {"agree": 3, "disagree": 0}, "on_each_pair's_order": {"agree": 2, "disagree": 0, "too_close_to_tell": 1}, "mean_difference": -0.49, "mean_absolute_difference_as_percent_of_the_mean_size": 19.3, "mean_absolute_difference_in_changes_between_members_as_percent_of_their_mean_size": 8.7}}}, {"quantity": "the formation energy of charge +4, in eV, with atoms exchanged with their elements and the Fermi level at the valence edge of Al₀.₂₅Ga₀.₇₅N"}, {"quantity": "the formation energy of charge +3, in eV, with atoms exchanged with their elements and the Fermi level at the valence edge of Al₀.₂₅Ga₀.₇₅N"}, {"quantity": "the formation energy of charge +2, in eV, with atoms exchanged with their elements and the Fermi level at the valence edge of Al₀.₂₅Ga₀.₇₅N"}, {"quantity": "the formation energy of charge +1, in eV, with atoms exchanged with their elements and the Fermi level at the valence edge of Al₀.₂₅Ga₀.₇₅N"}, {"quantity": "the formation energy of charge 0, in eV, with atoms exchanged with their elements"}, {"quantity": "the formation energy of charge −1, in eV, with atoms exchanged with their elements and the Fermi level at the valence edge of Al₀.₂₅Ga₀.₇₅N"}, {"quantity": "the formation energy of charge −2, in eV, with atoms exchanged with their elements and the Fermi level at the valence edge of Al₀.₂₅Ga₀.₇₅N"}, {"quantity": "the formation energy of charge −3, in eV, with atoms exchanged with their elements and the Fermi level at the valence edge of Al₀.₂₅Ga₀.₇₅N"}]}